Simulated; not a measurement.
{"material": "amorphous SiO₂/largely crystalline HfO₂ with an oxide layer of 75% Ti and 25% Eu", "family": "dipole layers between amorphous silica and largely crystalline hafnia", "design": {"dopant": "Eu", "codopant": "Ti", "share": 75}, "added_cations_1e14_per_cm2": {"Eu": 1.81, "Ti": 5.44}, "method": "Learned potentials made this structure. NEP89 quenched the two films, and PET-MAD relaxed them, and then, with every mass set to 25 u, melted the middle of the stack at 5000 K, held it at 3200 K for 4.5 ps, cooled it to 1400 K in 9 ps and then to 100 K, and relaxed it. r²SCAN in VASP at 420 eV (PAW, Γ point, dipole correction) then relaxed it for up to 12 steps, towards 0.12 eV/Å. Atoms tagged 0 stayed where the potentials put them, and those tagged 2 moved as one body. A threshold shift is the vacuum step of a blank, which is the same stack with a layer of HfO₂, less this stack's. The learned potential is poor for open 4f shells, so it melted Y in place of Eu, and only the DFT relaxation tells the two apart. There Eu is trivalent, with its 4f electrons held in the core, so their levels are left out of the gap. Our DFT code has no PAW file of Eu, Gd or Yb with 4f in the core, so VASP calculated these cells. The undoped ones are our DFT code's.", "check_against_measurements": "This method missed its check: for six elements, differences between mean shifts were 0.32 V off, where 0.25 was allowed and predicting no change gives 0.44. That supports a large change's direction, and not its size. The other quantities are unchecked. No measured shift was compared for Eu. Measured with Ti alone, in other stacks: about +0.25 V for 1 nm of its oxide (Maeng et al., Applied Physics Letters 96, 082905, 2010).", "limits": "There is no silicon channel, gate metal or fixed charge, and the layer was put at the interface by hand. The potentials have no explicit long-range electrostatics. PET-MAD's energies favour large dipoles more than r²SCAN's do, so it probably exaggerates differences between layers. The slab's free faces can set its gap. The melt's height is fixed by an assumed volume for each oxide, which the added thickness mostly repeats.", "note": "This is one small glass. Its step scatters from glass to glass by 0.6 to 1.2 V, depending on the layer, so only the mean of many is a prediction. A state's shares are of its weight inside VASP's PAW spheres, and another division would give other shares.", "zero_of_the_shifts": "The blank only adds HfO₂ to HfO₂, which should shift nothing, yet its vacuum step lies 0.26 ± 0.05 V from that of the stack with no layer, for an unknown cause. So the zero of these shifts is unsure by about that much, and those from the blank were mostly more negative than the measured ones. This layer's mean shift is negative from the blank and positive from the stack with no layer, so the calculation doesn't show which way it moves a threshold.", "threshold_shift_of_all_cells_V": {"mean": -0.197, "standard_error": 0.057, "cells": 125, "mean_from_the_stack_with_no_layer": 0.061}, "r2SCAN": {"vacuum_step_hafnia_less_silica_eV": -1.978, "slab_gap_eV": 3.312, "highest_filled_state_shares": {"Si": 0.0, "O": 0.92, "Hf": 0.05, "Ti": 0.02, "Eu": 0.01}, "lowest_empty_state_shares": {"Si": 0.0, "O": 0.1, "Hf": 0.07, "Ti": 0.82, "Eu": 0.02}, "threshold_shift_V": 0.452, "largest_force_left_eV_per_angstrom": 0.353, "dopants": {"Eu": {"effective_coordination_number": 5.45, "oxygen_bond_angstrom": 2.32, "share_of_its_oxygens_on_Si": 0.36, "share_of_its_oxygens_on_Hf": 0.36}, "Ti": {"effective_coordination_number": 4.4, "oxygen_bond_angstrom": 1.874, "share_of_its_oxygens_on_Si": 0.27, "share_of_its_oxygens_on_Hf": 0.45}}, "Si_O_Si_bridges": 44, "oxygens_on_one_Si": 8, "O_O_bonds": 0}, "structure_from_the_learned_potentials": {"cell_angstrom": [10.5, 10.5, 29.0], "elements": "Si Si O O Si O Si O Si Si O O O O O O Si O O Si O O Si O O O O O Si O O O O Si O O Si Si O O Si O Si Si O O Si Si O O O O O O Si O O O O O O O Si O O Si O Si Si O O Si O O O Hf Hf O Hf Hf O Hf Hf O O O O O O Hf O O O O O O O O O Hf Hf O O O Hf Hf O O O Hf O O O O Hf O Hf O O Hf Hf O Hf Hf Hf Hf O O O O O Hf O Hf O O O O O Hf O O O Hf O O O O O O O Ti O O O Eu O O Ti Ti Ti O Ti O O Ti Eu", "tags": "10101111000111100010000110110000000110011110001110101001110001100001000111221222111212212211122122212112111212222121112212112121112222112121112211111111111111111111111", "positions_angstrom": [[9.187, 1.99, 11.857], [3.743, 7.962, 6.398], [7.015, 5.415, 12.537], [6.683, 7.696, 8.293], [8.177, 4.367, 12.815], [1.235, 7.951, 9.632], [1.535, 10.338, 11.886], [2.716, 5.644, 9.439], [7.82, 4.75, 7.451], [2.595, 2.684, 7.728], [5.491, 1.182, 6.564], [3.834, 3.094, 12.819], [4.316, 5.704, 12.54], [0.914, 0.139, 10.396], [6.53, 9.787, 10.361], [7.615, 5.301, 8.97], [2.109, 6.927, 8.708], [10.08, 1.79, 8.564], [6.013, 6.782, 10.68], [6.416, 6.373, 9.178], [4.412, 10.348, 8.526], [3.906, 3.559, 8.047], [4.159, 0.345, 6.99], [7.651, 9.632, 12.827], [2.424, 9.002, 12.144], [9.396, 4.462, 7.288], [4.451, 0.698, 13.781], [4.673, 1.002, 11.092], [6.806, 7.455, 6.681], [1.114, 6.364, 7.576], [6.284, 1.548, 9.061], [2.072, 2.208, 9.164], [2.573, 7.153, 5.546], [4.028, 4.717, 9.168], [5.128, 5.672, 8.515], [8.05, 3.158, 11.758], [10.096, 7.792, 9.81], [6.64, 1.864, 7.496], [7.368, 5.939, 6.426], [1.841, 4.844, 11.906], [0.404, 5.695, 11.948], [7.925, 3.877, 14.347], [7.941, 9.773, 11.218], [9.496, 8.738, 6.753], [3.752, 9.564, 6.098], [1.523, 3.654, 7.054], [3.911, 1.485, 12.473], [0.66, 1.649, 9.781], [4.223, 4.059, 10.6], [0.493, 5.216, 5.358], [5.844, 7.658, 13.212], [6.892, 3.44, 7.218], [0.509, 10.035, 13.137], [9.544, 8.254, 8.314], [1.056, 6.641, 5.984], [10.197, 6.282, 10.564], [9.047, 8.629, 10.758], [0.01, 2.493, 11.004], [3.296, 7.754, 7.962], [2.926, 1.389, 6.837], [8.011, 1.134, 7.098], [9.74, 4.864, 12.744], [3.447, 4.439, 11.992], [10.473, 7.84, 5.801], [5.292, 7.533, 6.066], [9.605, 1.288, 7.07], [10.063, 10.273, 6.688], [5.428, 0.376, 9.785], [0.107, 3.94, 6.35], [7.954, 8.522, 6.211], [10.096, 2.412, 5.962], [5.768, 6.384, 12.24], [0.237, 2.222, 16.139], [8.768, 5.972, 19.68], [2.081, 4.081, 21.825], [8.8, 0.58, 23.207], [4.472, 0.828, 15.775], [4.799, 7.586, 21.631], [3.554, 0.582, 23.216], [6.214, 2.331, 22.106], [5.957, 9.329, 19.983], [1.913, 9.55, 18.309], [1.65, 2.287, 17.688], [10.051, 4.084, 21.62], [0.642, 2.367, 19.809], [10.05, 0.583, 21.624], [4.85, 2.335, 23.583], [3.472, 9.094, 19.502], [4.799, 0.586, 21.628], [0.967, 5.832, 22.106], [2.814, 1.672, 16.238], [8.738, 7.474, 17.561], [8.712, 9.258, 19.352], [10.048, 7.583, 21.621], [2.08, 7.584, 21.826], [2.894, 0.941, 18.812], [10.098, 2.334, 23.581], [7.658, 9.333, 23.63], [7.657, 5.828, 23.635], [7.335, 9.441, 17.711], [6.214, 9.332, 22.108], [8.036, 0.799, 18.294], [8.611, 2.519, 19.861], [2.407, 2.332, 23.642], [9.92, 7.632, 19.444], [9.699, 0.63, 19.535], [3.499, 5.892, 19.809], [2.408, 9.333, 23.641], [0.672, 9.406, 20.018], [3.552, 7.582, 23.218], [7.329, 0.582, 21.815], [4.8, 4.089, 21.631], [2.079, 0.582, 21.828], [1.037, 7.63, 18.13], [0.967, 2.332, 22.11], [5.731, 2.26, 19.844], [7.316, 5.91, 18.154], [6.019, 5.807, 19.892], [10.099, 9.328, 23.581], [8.803, 7.578, 23.207], [9.951, 4.154, 19.532], [7.656, 2.33, 23.63], [4.702, 0.394, 19.47], [4.757, 7.551, 19.465], [0.966, 9.331, 22.109], [2.114, 5.764, 18.359], [7.33, 4.082, 21.816], [2.955, 7.687, 14.668], [8.205, 9.662, 15.916], [0.454, 0.426, 17.927], [7.326, 7.58, 21.823], [3.552, 4.082, 23.217], [10.098, 5.829, 23.578], [8.802, 4.079, 23.206], [0.802, 5.791, 19.968], [5.183, 2.691, 15.572], [4.849, 5.833, 23.592], [7.715, 2.533, 16.506], [2.406, 5.833, 23.637], [4.702, 4.152, 19.5], [10.37, 6.009, 15.769], [3.125, 3.828, 18.329], [4.851, 9.334, 23.587], [6.212, 5.83, 22.114], [0.366, 8.769, 15.268], [8.614, 4.16, 18.008], [0.695, 6.964, 12.921], [5.574, 0.285, 17.628], [5.55, 9.064, 15.515], [6.088, 4.015, 18.041], [3.654, 6.964, 17.51], [6.996, 8.645, 14.217], [9.476, 1.727, 13.408], [6.187, 7.68, 18.013], [6.988, 5.481, 16.225], [9.622, 3.991, 15.936], [8.629, 0.715, 11.025], [2.346, 1.181, 12.231], [1.51, 8.345, 13.661], [9.562, 7.546, 15.793], [6.599, 3.734, 15.735], [3.147, 9.57, 16.62], [4.008, 8.101, 16.017], [8.246, 7.406, 14.524], [0.713, 4.268, 17.836], [7.424, 2.577, 18.413], [9.981, 0.42, 14.989]]}, "structure_after_r2SCAN": {"cell_angstrom": [10.5, 10.5, 29.0], "elements": "Si Si O O Si O Si O Si Si O O O O O O Si O O Si O O Si O O O O O Si O O O O Si O O Si Si O O Si O Si Si O O Si Si O O O O O O Si O O O O O O O Si O O Si O Si Si O O Si O O O Hf Hf O Hf Hf O Hf Hf O O O O O O Hf O O O O O O O O O Hf Hf O O O Hf Hf O O O Hf O O O O Hf O Hf O O Hf Hf O Hf Hf Hf Hf O O O O O Hf O Hf O O O O O Hf O O O Hf O O O O O O O Ti O O O Eu O O Ti Ti Ti O Ti O O Ti Eu", "tags": "10101111000111100010000110110000000110011110001110101001110001100001000111221222111212212211122122212112111212222121112212112121112222112121112211111111111111111111111", "positions_angstrom": [[9.291, 1.895, 11.846], [3.743, 7.962, 6.398], [7.06, 5.326, 12.089], [6.683, 7.696, 8.293], [8.149, 4.269, 12.502], [1.218, 7.906, 9.656], [1.604, 10.243, 11.73], [2.721, 5.646, 9.448], [7.82, 4.75, 7.451], [2.595, 2.684, 7.728], [5.491, 1.182, 6.564], [3.845, 2.992, 12.782], [4.344, 5.591, 12.515], [0.977, 0.071, 10.26], [6.6, 9.784, 10.292], [7.615, 5.301, 8.97], [2.109, 6.927, 8.708], [10.08, 1.79, 8.564], [5.901, 6.882, 10.644], [6.416, 6.373, 9.178], [4.412, 10.348, 8.526], [3.906, 3.559, 8.047], [4.159, 0.345, 6.99], [7.655, 9.466, 12.738], [2.55, 8.932, 11.93], [9.396, 4.462, 7.288], [4.634, 0.521, 13.557], [4.666, 0.974, 10.992], [6.806, 7.455, 6.681], [1.114, 6.364, 7.576], [6.284, 1.548, 9.061], [2.072, 2.208, 9.164], [2.573, 7.153, 5.546], [4.028, 4.717, 9.168], [5.128, 5.672, 8.515], [8.12, 2.989, 11.54], [10.086, 7.688, 9.764], [6.64, 1.864, 7.496], [7.368, 5.939, 6.426], [1.852, 4.718, 11.866], [0.419, 5.571, 11.811], [7.773, 3.778, 13.988], [7.987, 9.664, 11.153], [9.496, 8.738, 6.753], [3.752, 9.564, 6.098], [1.523, 3.654, 7.054], [3.945, 1.397, 12.383], [0.69, 1.603, 9.739], [4.24, 4.0, 10.566], [0.493, 5.216, 5.358], [5.932, 7.359, 13.375], [6.892, 3.44, 7.218], [0.561, 9.87, 12.944], [9.544, 8.254, 8.314], [1.056, 6.641, 5.984], [10.193, 6.129, 10.426], [9.032, 8.468, 10.736], [0.11, 2.4, 11.02], [3.296, 7.754, 7.962], [2.926, 1.389, 6.837], [8.011, 1.134, 7.098], [9.745, 4.725, 12.617], [3.464, 4.339, 11.96], [10.473, 7.84, 5.801], [5.292, 7.533, 6.066], [9.605, 1.288, 7.07], [10.063, 10.273, 6.688], [5.458, 0.341, 9.742], [0.107, 3.94, 6.35], [7.954, 8.522, 6.211], [10.096, 2.412, 5.962], [5.772, 6.305, 12.173], [0.453, 2.06, 15.911], [9.11, 5.668, 19.288], [2.409, 3.822, 21.338], [9.129, 0.321, 22.719], [4.686, 0.573, 15.506], [5.127, 7.327, 21.144], [3.882, 0.323, 22.729], [6.543, 2.073, 21.619], [6.287, 9.117, 19.5], [2.246, 9.264, 17.816], [1.95, 2.067, 17.315], [10.38, 3.825, 21.133], [0.979, 2.069, 19.336], [10.379, 0.324, 21.137], [5.178, 2.076, 23.095], [3.81, 8.822, 19.016], [5.128, 0.327, 21.141], [1.296, 5.573, 21.619], [2.943, 1.307, 15.814], [9.139, 7.055, 17.171], [9.034, 8.966, 18.886], [10.377, 7.324, 21.134], [2.408, 7.325, 21.339], [3.186, 0.661, 18.373], [10.426, 2.076, 23.093], [7.986, 9.074, 23.143], [7.986, 5.569, 23.148], [7.516, 9.244, 17.409], [6.543, 9.073, 21.621], [8.46, 0.534, 17.791], [8.979, 2.267, 19.361], [2.736, 2.073, 23.154], [10.262, 7.337, 18.98], [10.059, 0.338, 19.054], [3.843, 5.632, 19.336], [2.737, 9.074, 23.154], [0.998, 9.139, 19.538], [3.881, 7.323, 22.731], [7.658, 0.323, 21.328], [5.128, 3.831, 21.144], [2.408, 0.323, 21.341], [1.404, 7.349, 17.693], [1.295, 2.073, 21.623], [6.038, 2.008, 19.439], [7.655, 5.64, 17.724], [6.346, 5.537, 19.427], [10.427, 9.069, 23.094], [9.132, 7.32, 22.72], [10.259, 3.916, 19.028], [7.985, 2.071, 23.142], [4.965, 0.156, 19.074], [5.079, 7.279, 19.0], [1.294, 9.072, 21.622], [2.446, 5.5, 17.917], [7.658, 3.823, 21.329], [3.15, 7.439, 14.28], [8.449, 9.31, 15.627], [0.763, 0.091, 17.422], [7.655, 7.321, 21.335], [3.881, 3.823, 22.73], [10.427, 5.57, 23.09], [9.131, 3.82, 22.718], [1.138, 5.555, 19.516], [5.262, 2.492, 15.408], [5.178, 5.574, 23.105], [7.936, 2.274, 16.017], [2.735, 5.574, 23.15], [5.042, 3.884, 19.046], [10.755, 5.679, 15.327], [3.48, 3.537, 17.896], [5.18, 9.076, 23.1], [6.541, 5.571, 21.626], [0.712, 8.564, 15.112], [8.935, 3.928, 17.473], [0.71, 6.884, 12.716], [5.913, 0.168, 17.3], [5.886, 8.961, 15.381], [6.432, 3.719, 17.611], [4.034, 6.692, 17.035], [7.308, 8.402, 14.141], [9.6, 1.8, 13.435], [6.571, 7.423, 17.653], [6.989, 5.368, 15.867], [9.835, 3.677, 15.127], [8.796, 0.552, 11.1], [2.377, 1.071, 12.2], [1.677, 8.204, 13.42], [9.935, 7.212, 15.442], [6.669, 3.555, 15.514], [3.517, 9.267, 16.199], [4.372, 7.776, 15.522], [8.614, 7.133, 14.164], [1.085, 4.05, 17.466], [7.779, 2.301, 17.918], [10.208, 0.189, 14.931]]}, "run_times": ["melt and quench of 2 cells with the learned potential PET-MAD, 64 runs (167 atoms): 2,162 to 5,588 s each on 4 vCPUs (AMD EPYC, Intel Xeon).", "r²SCAN relaxation in VASP, 128 runs (167 atoms): 905 to 18,581 s each on 16 vCPUs (AMD EPYC, Intel Xeon).", "HSE06 single point in VASP, 4 runs (167 atoms): 1,545 to 2,309 s each on 16 vCPUs (AMD EPYC)."]}